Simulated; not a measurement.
{"formula": "Ge3Sb4O12", "space_group": "I-43d", "property": "surface energy and band edges", "of": {"face": "(1 1 0)", "termination": "O, with half a plane of Sb at 0.64 Å, O at 1.08 Å and Ge at 1.57 Å beneath it as cut"}, "method": {"name": "r²SCAN on a slab, with HSE06 for the band edges that are marked so", "program": "dft", "known_error": "In our tests on ten faces, ionisation energies were on average 0.4 eV off in HSE06 and 0.8 in r²SCAN, and up to 1.1 and 1.7 too low (MgO), and seven faces' affinities 0.3 and 0.4 eV off on average, and up to 0.9 and 1.2; the surface energy is untested."}, "notes": ["The band edges are the crystal's own, and leave out the face's states in the gap.", "The cut isn't flat, but goes round some atoms.", "The cut breaks 5.1 Sb–O (2.01 Å) bonds per nm², besides 10.2 Sb–O (2.73 Å) contacts, for the two new faces together.", "The slab is bare and stoichiometric. A learned potential (PET-OMat) chose its cut and starting positions, from which r²SCAN relaxed it, with its middle held. A reconstruction may have been missed.", "The values leave out spin–orbit coupling.", "The remaining notes are on the crystal's structure and ground state.", "The gap in r²SCAN is typically 20 to 30% too narrow, by our tests."], "caution": "Some of these results are doubtful; see the notes after them.", "structure": {"cell": {"a": 10.553}, "sites": [["Ge", "12a", 0.375, 0, 0.25], ["Sb", "16c", 0.0979, 0.0979, 0.0979], ["O", "48e", 0.0337, 0.1189, 0.6786]], "relaxed_in": "r²SCAN", "starting_structure": "a calculated one from the Materials Project", "slab": {"atoms": 114, "thickness_A": 22.4, "surface_cell": {"a": 9.14, "b": 9.14, "gamma": 109.5}}}, "values": {"surface_energy_J_per_m2": 0.71, "ionisation_energy_eV": 6.71, "electron_affinity_eV": 2.7, "ionisation_energy_hse06_eV": 7.2, "electron_affinity_hse06_eV": 2.39, "gap_at_face_eV": 2.78, "filled_surface_states_above_valence_top_eV": 0.26, "empty_surface_states_below_conduction_bottom_eV": 0.96, "tensile_surface_stress_averaged_over_directions_N_per_m": 0.6, "outer_atoms_move_out_from_slab_middle_A": {"O": -0.29}}, "ground_state": {"method": "r²SCAN", "program": "dft", "energy_above_hull_meV_per_atom": 8, "magnetic_order": "none"}, "notes_on_the_results": {"notes": ["Relaxing moves O atoms by up to 1.5 Å, so the values are of a face that has rearranged, and may no longer end as it was cut."]}, "run_times": {"this_property": ["The learned potential PET-OMat, first guess at the structure, which DFT may not use (38 atoms): 11 s on 4 vCPUs (AMD EPYC).", "The learned potential PET-OMat, screening and relaxations of candidate slabs, 6 runs: from 12 s (at most 128 atoms) to 10 min (at most 200 atoms, 5 faces) on 16 vCPUs, summing to 28 min.", "r²SCAN relaxation in a fixed cell (76 atoms, 4 k-points, cell with vacuum, 7 steps): 2.9 min on 4 vCPUs (Intel Xeon 6975P-C).", "r²SCAN single point (76 atoms, 9 k-points, cell with vacuum): 58 s on 16 vCPUs (AMD EPYC).", "r²SCAN single point (38 atoms, 36 k-points): 53 s on 4 vCPUs (AMD EPYC).", "r²SCAN relaxation in a fixed cell, 3 runs (4 k-points, cell with vacuum): from 93 s (114 atoms, 8 steps) to 2.5 min (76 atoms, 11 steps) on 16 vCPUs, summing to 6.0 min.", "r²SCAN single point, 13 runs: from 23 s (76 atoms, 4 k-points, cell with vacuum) to 26 min (190 atoms, 24 k-points, cell with vacuum) on 16 vCPUs, summing to 73 min.", "r²SCAN single point, 3 runs (38 atoms): from 55 s (32 k-points) to 66 s (36 k-points) on 4 vCPUs (Intel Xeon), summing to 3.1 min.", "r²SCAN single point, 2 runs (228 atoms, 24 k-points, cell with vacuum): 22 to 29 min each on 32 vCPUs (Intel Xeon).", "r²SCAN single point with band energies, 2 runs (114 atoms, cell with vacuum): 2.6 min (4 k-points, bands at 12 k-points) and 3.7 min (9 k-points, bands at 14 k-points) on 16 vCPUs (Intel Xeon).", "r²SCAN single point with band energies, 2 runs (38 atoms, bands at 1 k-point): 22 s (2×2×2 k-mesh) and 35 s (3×3×3 k-mesh) on 4 vCPUs (Intel Xeon).", "HSE06 single point with band energies (38 atoms, 2×2×2 k-mesh, bands at 2 k-points): 95 s on 16 vCPUs (Intel Xeon).", "HSE06 single point, 2 runs (76 atoms, 4 k-points, cell with vacuum): 3.8 to 7.3 min each on 16 vCPUs (Intel Xeon).", "Together these used 62 vCPU-hours.", "These runs were for 6 cuts of its faces together."]}}